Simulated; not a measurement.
{"material": "amorphous Sb₂₄S₅₀Te₂₆", "nominal_atomic_percent": {"S": 50.0, "Sb": 24.0, "Te": 26.0}, "how_its_cells_were_made": "A learned potential (a NEP) cooled 6 melts of about 100 atoms (starting temperature 1200 K) at 0.7 K/ps, under 0.3 GPa, and another, PET-MAD, annealed them. VASP, in r²SCAN+rVV10 without spin, then relaxed each glass's atoms and volume at 0 K. The melts were cooled under a load, which was chosen to bring six trial glasses near their measured densities. So fast a quench leaves more disorder than a real glass has, and the composition may really crystallise or unmix.", "cell": "Number 2 of 6. One cell's values scatter about the glass's.", "atoms_in_the_cell": {"S": 50, "Sb": 24, "Te": 26}, "structure": {"method": "A learned potential's quench, last relaxed in r²SCAN+rVV10 by our DFT code.", "cubic_cell_side_angstrom": 14.228, "positions_angstrom": {"S": [[12.77, 5.84, 1.1], [3.08, 13.59, 0.69], [4.07, 10.2, 6.23], [0.61, 5.78, 4.06], [13.05, 12.97, 7.34], [1.8, 7.66, 7.09], [1.65, 5.59, 9.56], [8.06, 1.5, 8.32], [9.18, 11.47, 8.78], [13.17, 3.38, 5.6], [4.51, 8.51, 9.75], [5.45, 5.27, 14.12], [9.43, 9.04, 14.13], [7.02, 8.98, 3.67], [9.59, 4.99, 7.67], [3.93, 6.52, 13.71], [3.61, 10.2, 2.68], [1.98, 11.16, 8.5], [5.39, 3.55, 5.03], [9.91, 7.66, 5.08], [7.22, 8.56, 7.27], [6.54, 13.52, 10.55], [3.45, 14.22, 11.15], [12.4, 13.83, 11.72], [11.15, 2.67, 10.04], [13.9, 3.98, 11.89], [2.28, 10.57, 11.79], [12.87, 6.65, 6.69], [9.22, 1.34, 13.04], [8.99, 6.05, 1.81], [13.24, 8.68, 3.6], [9.06, 11.97, 12.23], [13.97, 0.45, 6.69], [8.79, 2.33, 2.89], [10.53, 4.66, 12.96], [12.03, 6.34, 10.02], [5.84, 0.25, 3.29], [13.04, 9.51, 8.58], [4.36, 0.96, 7.57], [13.96, 9.46, 0.07], [6.23, 12.76, 6.84], [9.18, 13.85, 5.56], [2.47, 0.99, 4.09], [1.01, 12.23, 4.18], [1.98, 3.89, 6.65], [5.83, 9.18, 12.97], [5.86, 1.16, 13.84], [1.0, 7.23, 12.64], [11.65, 11.62, 4.75], [3.78, 7.06, 4.33]], "Sb": [[8.05, 3.93, 1.2], [1.18, 8.81, 9.13], [6.41, 9.77, 10.77], [7.54, 7.17, 5.23], [0.74, 6.63, 1.75], [2.34, 9.02, 4.95], [5.97, 1.51, 9.6], [7.03, 0.8, 6.14], [13.8, 11.02, 5.89], [3.04, 3.46, 4.52], [3.28, 3.03, 8.49], [8.4, 11.68, 6.44], [12.64, 6.16, 12.79], [4.83, 13.29, 13.14], [13.67, 4.39, 9.39], [5.03, 8.13, 2.47], [12.41, 5.54, 4.53], [11.48, 2.34, 12.53], [9.0, 13.51, 10.2], [10.2, 13.42, 13.8], [10.63, 7.25, 7.47], [4.3, 1.32, 1.59], [4.76, 8.01, 7.34], [9.91, 4.8, 10.25]], "Te": [[5.7, 4.67, 7.81], [11.45, 1.77, 5.75], [11.9, 2.95, 1.89], [8.85, 12.53, 1.99], [11.84, 0.52, 3.19], [2.9, 13.19, 5.32], [7.63, 7.4, 0.04], [0.57, 1.26, 9.08], [5.49, 4.61, 2.46], [6.58, 11.35, 1.07], [2.16, 5.29, 12.1], [9.17, 3.47, 5.03], [1.99, 4.18, 0.78], [1.91, 10.51, 14.12], [5.33, 12.1, 3.54], [7.48, 3.58, 11.5], [1.01, 12.31, 10.38], [5.93, 5.58, 10.44], [11.39, 9.92, 3.02], [12.63, 11.12, 10.39], [0.39, 2.3, 1.99], [8.51, 7.71, 10.42], [0.03, 13.92, 13.23], [12.41, 11.26, 0.62], [10.58, 8.57, 12.04], [1.8, 1.54, 11.92]]}}, "density": {"method": "The volume that VASP's r²SCAN+rVV10 gave after the learned potential's quench.", "known_error": "It was about 4% under the measured density in 32 chalcogenide glasses and films.", "g_per_cm3": 4.52}, "thermal_conductivity": {"method": "Calculated by the harmonic theory of Allen and Feldman, in r²SCAN+rVV10 without spin, by our plane-wave PAW DFT code. That relaxed the cell's atoms again at its volume, to 0.003 eV/Å, and found its force constants by perturbation theory, at 300 eV and Γ. They were interpolated to 4×4×4 wavevectors. The long-ranged forces of the Born charges are left out in this cell, where the filled and empty levels at that k-point, which may be a defect's, lie within 0.5 eV, and the levels there are smeared by 0.05 eV. A mode's diffusivity sums its couplings to the others by the heat flux, and we gave that sum's delta function a Gaussian's standard deviation of 0.41 meV, which is four spacings of the lower half of the modes. The modes have Bose–Einstein statistics, and the structure is frozen at every temperature. Anharmonicity, the long free paths of sound waves, any electrons' heat and a film's interfaces are left out.", "known_error": "It usually reads low, and it failed its check on changes. For about 35 chalcogenide glasses and films at room temperature, it gave a median of about 0.75 of the measured value, and 0.6 to 1.15 for eight in ten. Most bulk selenides read about 0.7, as did Ge₂Sb₂Te₅, the best-measured film, while one laboratory's films and two Te-rich glasses mostly read high. It followed the changes among bulk Ge–Ga–Se glasses, but among like tellurides it did worse than assuming none. Other temperatures are unchecked, and many such glasses soften or crystallise below 600 K.", "at_300_k_w_per_m_k": 0.175, "along_x_y_and_z_at_300_k_w_per_m_k": [0.18, 0.156, 0.188], "by_temperature_w_per_m_k": {"100 K": 0.154, "150 K": 0.165, "200 K": 0.17, "250 K": 0.173, "300 K": 0.175, "400 K": 0.176, "500 K": 0.177, "600 K": 0.177}}, "run_times": ["r²SCAN+rVV10 relaxation, perturbation theory and Allen–Feldman sums in our DFT code (100 atoms): 860 s on 16 vCPUs (AMD EPYC)."]}